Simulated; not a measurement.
{"material": "amorphous SiO₂/largely crystalline HfO₂ with an oxide layer of 50% La and 50% Th", "family": "dipole layers between amorphous silica and largely crystalline hafnia", "design": {"dopant": "Th", "codopant": "La", "share": 50}, "added_cations_1e14_per_cm2": {"La": 3.63, "Th": 3.63}, "method": "Learned potentials made this structure. NEP89 quenched the two films, and PET-MAD relaxed them, and then, with every mass set to 25 u, melted the middle of the stack at 5000 K, held it at 3200 K for 4.5 ps, cooled it to 1400 K in 9 ps and then to 100 K, and relaxed it. r²SCAN at 500 eV (PAW, Γ point, dipole correction) then relaxed it for up to 12 steps, towards 0.12 eV/Å. Atoms tagged 0 stayed where the potentials put them, and those tagged 2 moved as one body. The undoped stacks' and crystalline oxides' values were calculated beforehand in the DFT code, with the same PAW files. A threshold shift is the vacuum step of a blank, which is the same stack with a layer of HfO₂, less this stack's.", "check_against_measurements": "This method missed its check: for six elements, differences between mean shifts were 0.32 V off, where 0.25 was allowed and predicting no change gives 0.44. That supports a large change's direction, and not its size. The other quantities are unchecked. No measured shift was compared for Th.", "limits": "There is no silicon channel, gate metal or fixed charge, and the layer was put at the interface by hand. The potentials have no explicit long-range electrostatics. PET-MAD's energies favour large dipoles more than r²SCAN's do, so it probably exaggerates differences between layers. The slab's free faces can set its gap. The melt's height is fixed by an assumed volume for each oxide, which the added thickness mostly repeats.", "note": "This is one small glass. Its step scatters from glass to glass by 0.6 to 1.2 V, depending on the layer, so only the mean of many is a prediction. A state's shares are as the DFT code divides it among the atoms, and another division would give other shares.", "zero_of_the_shifts": "The blank only adds HfO₂ to HfO₂, which should shift nothing, yet its vacuum step lies 0.26 ± 0.05 V from that of the stack with no layer, for an unknown cause. So the zero of these shifts is unsure by about that much, and those from the blank were mostly more negative than the measured ones.", "threshold_shift_of_all_cells_V": {"mean": -0.472, "standard_error": 0.069, "cells": 128, "mean_from_the_stack_with_no_layer": -0.207}, "r2SCAN": {"vacuum_step_hafnia_less_silica_eV": -0.735, "slab_gap_eV": 4.371, "highest_filled_state_shares": {"Si": 0.0, "O": 0.94, "Hf": 0.04, "La": 0.0, "Th": 0.01}, "lowest_empty_state_shares": {"Si": 0.0, "O": 0.4, "Hf": 0.58, "La": 0.01, "Th": 0.01}, "threshold_shift_V": -1.131, "largest_force_left_eV_per_angstrom": 0.268, "dopants": {"La": {"effective_coordination_number": 4.53, "oxygen_bond_angstrom": 2.385, "share_of_its_oxygens_on_Si": 0.5, "share_of_its_oxygens_on_Hf": 0.5}, "Th": {"effective_coordination_number": 5.34, "oxygen_bond_angstrom": 2.311, "share_of_its_oxygens_on_Si": 0.17, "share_of_its_oxygens_on_Hf": 0.79}}, "Si_O_Si_bridges": 41, "oxygens_on_one_Si": 14, "O_O_bonds": 0}, "structure_from_the_learned_potentials": {"cell_angstrom": [10.5, 10.5, 30.0], "elements": "Si O O O O Si O Si O O O O O O O O Si O O O O Si Si O Si Si Si Si O O O O O O O O O Si O O O Si Si O O O Si O Si Si Si Si O O Si O O O O O O O Si Si O O Si Si O Si O O O O O O O Hf O O O O O O Hf Hf Hf Hf Hf Hf Hf O O Hf Hf Hf Hf Hf Hf Hf Hf Hf Hf O O O O O Hf O O O Hf O O Hf O O O O O O O O O O O O O Hf O O Hf O O O O O Hf O O O O O O O La O Th Th O O Th O O O Th O O O La La O O O La", "tags": "0000011001100101111111111000100010000001101111100111010010010100111111102211121211121211122221211111122122122111212211122212221222112222111221121111111111111111111111", "positions_angstrom": [[9.438, 1.567, 7.476], [3.667, 6.087, 7.636], [10.252, 8.343, 5.856], [7.912, 2.169, 7.629], [0.241, 3.894, 8.758], [9.664, 9.386, 11.763], [8.584, 1.24, 13.767], [0.986, 3.529, 7.384], [6.335, 0.138, 7.391], [7.57, 5.468, 11.025], [2.374, 0.848, 12.479], [3.45, 8.221, 9.159], [4.907, 9.695, 5.499], [4.083, 1.792, 10.933], [9.073, 8.654, 8.355], [3.798, 2.637, 13.563], [7.254, 4.462, 17.47], [6.423, 1.354, 12.115], [1.555, 6.08, 9.805], [4.296, 0.963, 16.581], [0.713, 9.54, 12.158], [6.473, 6.655, 10.739], [7.222, 1.976, 13.444], [7.108, 4.581, 19.092], [0.178, 5.295, 9.654], [6.342, 1.71, 7.746], [2.511, 9.424, 8.569], [1.383, 8.343, 6.059], [8.8, 9.017, 13.044], [2.467, 2.821, 7.507], [5.47, 8.047, 7.439], [5.261, 2.635, 6.93], [7.675, 3.56, 12.935], [9.355, 0.16, 6.696], [1.267, 4.969, 6.71], [10.402, 2.577, 6.62], [9.43, 6.233, 9.096], [3.481, 10.419, 5.911], [10.253, 1.352, 8.87], [2.053, 10.142, 9.955], [5.209, 6.364, 9.669], [2.72, 5.62, 6.389], [9.424, 1.994, 17.105], [8.426, 2.802, 10.477], [6.041, 1.607, 9.333], [5.707, 7.111, 12.048], [3.156, 2.254, 12.168], [7.583, 8.795, 6.111], [6.082, 9.27, 6.576], [5.657, 2.014, 10.824], [2.155, 9.958, 11.61], [8.888, 7.655, 9.555], [2.229, 6.995, 5.626], [9.088, 0.174, 10.918], [9.071, 9.065, 6.767], [2.196, 9.582, 5.341], [0.254, 2.119, 11.344], [1.453, 8.596, 7.665], [3.56, 4.339, 5.723], [7.319, 7.753, 9.932], [3.37, 10.364, 7.551], [9.752, 8.087, 10.811], [4.518, 7.212, 8.448], [3.714, 2.834, 6.41], [8.458, 0.8, 16.546], [3.663, 6.272, 13.592], [0.686, 3.55, 11.965], [7.526, 3.884, 11.327], [2.307, 3.575, 11.633], [9.593, 1.614, 10.374], [6.337, 2.191, 14.786], [3.457, 1.497, 5.48], [0.243, 9.807, 22.633], [3.748, 2.033, 22.841], [6.596, 9.879, 14.738], [8.45, 3.356, 17.133], [3.838, 2.166, 19.446], [7.246, 0.561, 24.222], [0.436, 4.426, 19.39], [7.242, 9.807, 22.634], [9.13, 2.812, 21.031], [8.901, 8.532, 21.041], [5.473, 3.291, 21.091], [5.494, 6.968, 24.652], [0.269, 5.995, 20.736], [3.746, 0.559, 24.22], [3.661, 9.433, 17.344], [4.384, 2.813, 17.595], [3.661, 7.575, 20.213], [1.994, 8.398, 23.117], [8.995, 3.151, 23.137], [8.993, 4.525, 24.606], [1.996, 1.711, 24.657], [7.011, 6.156, 20.448], [5.495, 8.398, 23.117], [3.653, 0.615, 20.693], [8.945, 9.979, 14.778], [6.328, 0.643, 16.293], [7.071, 7.698, 16.912], [3.758, 4.239, 20.459], [7.155, 9.363, 20.458], [7.244, 5.817, 24.232], [3.744, 5.818, 24.231], [5.522, 8.216, 21.043], [8.994, 6.966, 24.652], [5.493, 9.772, 24.584], [7.888, 5.781, 16.802], [1.992, 4.525, 24.606], [5.496, 3.15, 23.138], [6.265, 1.922, 17.971], [2.424, 5.9, 20.404], [5.783, 7.039, 15.5], [0.244, 5.817, 24.23], [1.967, 10.471, 17.317], [3.743, 4.558, 22.652], [0.246, 0.561, 24.22], [10.374, 4.741, 11.197], [8.264, 0.218, 19.616], [8.868, 5.786, 20.919], [0.244, 4.559, 22.651], [5.494, 4.526, 24.606], [7.245, 4.559, 22.651], [1.986, 8.378, 21.043], [0.245, 2.036, 22.842], [8.998, 9.77, 24.585], [1.993, 6.967, 24.65], [10.115, 1.724, 18.54], [3.745, 7.281, 22.835], [0.244, 7.28, 22.834], [8.995, 8.396, 23.117], [3.749, 9.625, 19.464], [0.354, 7.161, 19.127], [1.997, 3.15, 23.137], [8.996, 1.71, 24.659], [7.244, 7.28, 22.834], [7.247, 2.035, 22.843], [2.074, 3.28, 21.11], [3.48, 9.219, 15.337], [0.41, 2.534, 20.215], [5.498, 1.71, 24.659], [1.996, 9.772, 24.586], [3.55, 4.489, 18.46], [1.559, 0.801, 20.473], [3.74, 9.806, 22.632], [0.363, 10.363, 14.914], [5.956, 3.607, 10.972], [3.126, 6.528, 11.382], [3.297, 7.516, 18.157], [1.994, 1.123, 15.399], [4.949, 8.339, 13.934], [5.827, 9.383, 17.328], [0.087, 2.467, 16.082], [1.72, 5.734, 17.835], [4.986, 5.891, 20.412], [5.759, 0.471, 20.714], [0.634, 5.644, 16.039], [7.144, 2.17, 20.051], [8.597, 8.515, 16.144], [5.793, 4.177, 16.799], [7.184, 7.611, 19.068], [0.2, 9.521, 19.79], [9.629, 4.475, 15.074], [3.245, 8.843, 12.036], [3.111, 3.313, 16.117], [0.513, 3.655, 13.532], [4.599, 4.488, 14.662]]}, "structure_after_r2SCAN": {"cell_angstrom": [10.5, 10.5, 30.0], "elements": "Si O O O O Si O Si O O O O O O O O Si O O O O Si Si O Si Si Si Si O O O O O O O O O Si O O O Si Si O O O Si O Si Si Si Si O O Si O O O O O O O Si Si O O Si Si O Si O O O O O O O Hf O O O O O O Hf Hf Hf Hf Hf Hf Hf O O Hf Hf Hf Hf Hf Hf Hf Hf Hf Hf O O O O O Hf O O O Hf O O Hf O O O O O O O O O O O O O Hf O O Hf O O O O O Hf O O O O O O O La O Th Th O O Th O O O Th O O O La La O O O La", "tags": "0000011001100101111111111000100010000001101111100111010010010100111111102211121211121211122221211111122122122111212211122212221222112222111221121111111111111111111111", "positions_angstrom": [[9.438, 1.567, 7.476], [3.667, 6.087, 7.636], [10.252, 8.343, 5.856], [7.912, 2.169, 7.629], [0.241, 3.894, 8.758], [9.634, 9.459, 11.747], [8.246, 1.226, 13.713], [0.986, 3.529, 7.384], [6.335, 0.138, 7.391], [7.521, 5.502, 11.09], [2.477, 1.044, 12.434], [3.45, 8.221, 9.159], [4.907, 9.695, 5.499], [3.928, 1.977, 10.621], [9.073, 8.654, 8.355], [4.066, 3.15, 13.028], [6.929, 4.511, 17.326], [6.141, 1.412, 12.049], [1.508, 6.069, 9.782], [3.935, 1.025, 16.632], [0.644, 9.85, 12.161], [6.459, 6.717, 10.799], [6.902, 2.013, 13.405], [6.85, 4.544, 18.959], [0.139, 5.275, 9.659], [6.342, 1.71, 7.746], [2.511, 9.424, 8.569], [1.383, 8.343, 6.059], [8.746, 9.005, 12.989], [2.467, 2.821, 7.507], [5.47, 8.047, 7.439], [5.261, 2.635, 6.93], [7.44, 3.559, 12.889], [9.355, 0.16, 6.696], [1.267, 4.969, 6.71], [10.402, 2.577, 6.62], [9.43, 6.233, 9.096], [3.481, 10.419, 5.911], [10.253, 1.352, 8.87], [2.037, 10.2, 9.92], [5.251, 6.412, 9.661], [2.72, 5.62, 6.389], [9.042, 2.078, 17.008], [8.386, 2.824, 10.46], [6.047, 1.532, 9.312], [5.616, 7.161, 12.07], [3.149, 2.477, 11.945], [7.583, 8.795, 6.111], [6.082, 9.27, 6.576], [5.522, 2.087, 10.698], [2.111, 10.139, 11.583], [8.936, 7.675, 9.586], [2.229, 6.995, 5.626], [8.967, 0.178, 10.866], [9.071, 9.065, 6.767], [2.196, 9.582, 5.341], [0.173, 2.087, 11.346], [1.453, 8.596, 7.665], [3.56, 4.339, 5.723], [7.386, 7.799, 10.054], [3.37, 10.364, 7.551], [9.871, 8.168, 10.787], [4.518, 7.212, 8.448], [3.714, 2.834, 6.41], [8.109, 0.845, 16.496], [3.373, 6.502, 13.524], [0.564, 3.539, 11.935], [7.439, 3.897, 11.27], [2.132, 3.683, 11.483], [9.519, 1.611, 10.352], [6.02, 2.199, 14.754], [3.457, 1.497, 5.48], [-0.188, 10.09, 22.522], [3.317, 2.317, 22.73], [6.278, 9.939, 14.708], [8.088, 3.435, 16.861], [3.534, 2.383, 19.396], [6.815, 0.844, 24.11], [-0.015, 4.737, 19.295], [6.811, 10.09, 22.523], [8.647, 3.056, 20.928], [8.605, 8.754, 20.924], [5.167, 3.664, 20.958], [5.063, 7.251, 24.541], [-0.108, 6.559, 20.659], [3.315, 0.843, 24.109], [3.29, 9.553, 17.314], [4.009, 2.936, 17.487], [3.235, 7.784, 20.152], [1.564, 8.682, 23.006], [8.564, 3.435, 23.026], [8.562, 4.809, 24.495], [1.565, 1.994, 24.546], [6.626, 5.909, 20.407], [5.064, 8.681, 23.006], [3.205, 0.832, 20.608], [8.569, 9.971, 14.73], [5.983, 0.711, 16.281], [6.676, 7.739, 16.955], [3.34, 4.467, 20.315], [6.77, 9.351, 20.335], [6.813, 6.101, 24.12], [3.313, 6.101, 24.12], [4.989, 8.531, 20.968], [8.563, 7.25, 24.541], [5.062, 10.055, 24.473], [7.529, 5.866, 16.723], [1.562, 4.809, 24.495], [5.065, 3.433, 23.027], [5.923, 2.086, 17.846], [1.971, 6.098, 20.262], [5.372, 7.137, 15.523], [-0.187, 6.1, 24.119], [1.531, 10.526, 17.291], [3.312, 4.841, 22.541], [-0.186, 0.844, 24.109], [10.252, 4.74, 11.187], [7.753, 0.239, 19.394], [8.515, 6.08, 20.844], [-0.187, 4.842, 22.539], [5.063, 4.809, 24.494], [6.814, 4.843, 22.54], [1.424, 8.482, 20.931], [-0.186, 2.319, 22.73], [8.566, 10.054, 24.474], [1.562, 7.25, 24.539], [9.61, 1.929, 18.517], [3.314, 7.565, 22.724], [-0.187, 7.564, 22.722], [8.564, 8.68, 23.006], [3.22, 9.818, 19.401], [-0.066, 7.482, 18.915], [1.566, 3.433, 23.026], [8.565, 1.993, 24.548], [6.813, 7.564, 22.723], [6.816, 2.319, 22.731], [1.672, 3.518, 21.0], [3.107, 9.424, 15.276], [-0.05, 2.908, 20.128], [5.067, 1.994, 24.548], [1.565, 10.056, 24.474], [3.054, 4.603, 18.296], [1.126, 1.093, 20.31], [3.309, 10.089, 22.521], [-0.03, 10.355, 14.943], [5.927, 3.658, 10.73], [3.059, 6.574, 11.31], [2.929, 7.657, 18.086], [1.611, 1.112, 15.341], [4.629, 8.468, 13.918], [5.456, 9.452, 17.337], [-0.233, 2.476, 16.036], [1.267, 5.973, 17.772], [4.545, 6.138, 20.258], [5.301, 0.613, 20.61], [0.333, 5.724, 15.867], [6.704, 2.188, 19.978], [8.185, 8.574, 16.165], [5.421, 4.311, 16.745], [6.74, 7.568, 19.118], [-0.215, 9.896, 19.488], [9.4, 4.504, 14.909], [3.145, 8.98, 12.012], [2.855, 3.277, 15.876], [0.432, 3.572, 13.509], [4.285, 4.704, 14.644]]}, "run_times": ["melt and quench of 2 cells with the learned potential PET-MAD, 64 runs (166 atoms): 2,621 to 6,286 s each on 4 vCPUs (AMD EPYC, Intel Xeon).", "r²SCAN relaxation, 128 runs (166 atoms): 142 to 2,035 s each on 16 vCPUs (AMD EPYC, Intel Xeon).", "HSE06 single point, 4 runs (166 atoms): 445 to 639 s each on 16 vCPUs (AMD EPYC)."]}